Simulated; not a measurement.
{"formula": "ZrZnIn", "space_group": "C2/m", "property": "orbital make-up of the electronic states", "method": {"name": "r²SCAN, with Löwdin's projections of the states", "program": "our DFT code", "known_error": "In our tests on 61 crystals, our DFT code and VASP agreed within 0.05 eV on a centre and 1 point on a share nine times in ten, but another choice of orbitals often changes a share by 10 to 60% of itself, and typically moves a centre by 0.1 eV, or by 0.3 for an early metal's d and 0.7 for a metal's p."}, "notes": ["Our DFT code projects the states on free atoms' orbitals, made orthogonal by Löwdin's method, and our own script averages over energy, so counts and shares are approximate.", "A shell's centre is the mean energy of the middle 80% of its filled states, over all its element's atoms, and its marks are the means around their 10% and 90% points. Its count includes its share of the bonds, so a formally empty shell has one too.", "In our tests against measurement (in arXiv:1505.05245 and arXiv:2007.11150), r²SCAN put the d states of Zn and Cd 1.6 to 3.2 eV too high.", "Energies are from the Fermi level, and states are counted down to −17 eV. A shell may have gaps between its marks, so its centre is a mean and needn't be a level. Weight in a distant band can pull a mark far out, and the centre too.", "Densities of states are of both spins, and are converged to about 5%, except beside narrow peaks and in dips. Those at the Fermi level are averaged over about 0.1 eV, so beside a steep edge they take in its tail.", "The rest of the states lies in shells that aren't named, such as most elements' outer s, or in no orbital, as between the atoms. Most metals' empty p shells aren't projected on, so their neighbours' counts and shares take in part of that weight.", "These states are calculated without spin–orbit coupling, which would split In 5p."], "values": {"filled_shells": {"Zr 4d": {"electrons_per_atom": 3.3, "centre_eV": -1.46, "lower_mark_eV": -5.1, "upper_mark_eV": -0.2}, "Zn 3d": {"electrons_per_atom": 9.9, "centre_eV": -7.42, "lower_mark_eV": -7.8, "upper_mark_eV": -7.1}, "In 5s": {"electrons_per_atom": 1.2, "centre_eV": -6.0, "lower_mark_eV": -8.7, "upper_mark_eV": -2.1}, "In 5p": {"electrons_per_atom": 2.7, "centre_eV": -2.79, "lower_mark_eV": -6.9, "upper_mark_eV": -0.7}}, "states_at_the_fermi_level_per_eV_per_atom": 0.5, "mean_states_per_eV_per_atom_in_ranges_from_the_fermi_level": {"−1.5 to 0 eV": 0.76, "−0.3 to 0 eV": 0.62, "0 to 0.3 eV": 0.49, "0 to 1.5 eV": 0.37}, "shares_at_the_fermi_level_percent": {"Zr 4d": 75, "In 5p": 14, "In 5s": 2, "Zn 3d": 1, "the rest": 8}, "states_at_the_fermi_level_per_eV_per_atom_of_its_element": {"Zr 4d": 1.12, "Zn 3d": 0.018, "In 5s": 0.027, "In 5p": 0.21}}, "structure": {"cell": {"a": 10.51, "b": 4.127, "c": 6.896, "beta": 128.22}, "sites": [["Zr", "4i", 0.0723, 0, 0.3287], ["Zn", "4i", 0.357, 0, 0.3295], ["In", "4i", 0.3323, 0, 0.9051]], "relaxed_in": "r²SCAN", "starting_structure": "a calculated one from the Alexandria database"}, "ground_state": {"method": "r²SCAN", "program": "our DFT code", "energy_above_hull_meV_per_atom": 41, "magnetic_order": "none"}, "notes_on_the_results": {"notes": ["Within 1.5 eV of the Fermi level the density of states, per eV and atom and averaged over about 0.1 eV, is highest (0.94) at −0.55 eV. It stays above half of that from −1.48 to +0.28 eV. Within 1.5 eV of the Fermi level it is lowest (0.19) at +0.95 eV.", "The remaining notes are on the crystal's structure and ground state.", "Another structure of this formula, one from OQMD in space group Cmmm, lies 13 meV per atom below the crystal."]}, "run_times": {"this_property": ["Our DFT code, r²SCAN single point with density of states (6 atoms, 10×10×10 k-mesh, 19×19×19 k-mesh for the density of states): 72 s on 16 vCPUs (Intel Xeon)."]}}